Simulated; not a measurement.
{"formula": "RbNaHfF6", "space_group": "P-31c", "property": "band gap under pressure", "method": {"name": "r²SCAN, from cells of slightly less and more volume with the shape and atoms relaxed, at 0 K", "program": "dft", "known_error": "In our tests of r²SCAN on nine mostly stiff crystals without moments, the gap's dE/d ln V was on average 1.0 eV from the measured one and its dE/dP 7 meV per GPa, though a soft crystal's error per GPa can be many times that."}, "notes": ["The slopes leave out spin–orbit coupling, which can change them.", "The remaining notes are on the crystal's structure and ground state.", "The gap of a halide in r²SCAN is typically 25 to 35% too narrow, by our tests."], "caution": "Some of these results are doubtful; see the notes after them.", "values": {"gap_slope_with_pressure_meV_per_GPa": null, "gap_slope_with_log_volume_eV": null, "least_direct_gap_slope_with_log_volume_eV": -1.95, "hydrostatic_bulk_modulus_GPa": 20.7}, "structure": {"cell": {"a": 5.827, "c": 11.611}, "sites": [["Rb", "2b", 0, 0, 0], ["Na", "2c", "1/3", "2/3", 0.25], ["Hf", "2d", "2/3", "1/3", 0.25], ["F", "12i", 0.0366, 0.3964, 0.6528]], "relaxed_in": "r²SCAN", "starting_structure": "a calculated one from the Alexandria database"}, "ground_state": {"method": "r²SCAN", "program": "dft", "energy_above_hull_meV_per_atom": 28, "band_gap_eV": 7.96, "band_gap_with_spin_orbit_eV": 7.95, "magnetic_order": "none"}, "notes_on_the_results": {"notes": ["With 2% less and more volume (steps of 0.02 in ln V), and the shape and atoms relaxed, the pressure changes by +0.43 and −0.40 GPa, which is a bulk modulus of 20.7 GPa. Each 1% of volume changes a by 0.16% and c by 0.68%.", "The r²SCAN gap changes by +38 meV when squeezed and by −46 meV when stretched. Those make no single slope, as the top of the valence bands moves to another k-point when stretched. The squeezed side alone gives a dE/d ln V of −1.89 eV and the stretched side −2.32, and neither counts as a result.", "The least direct gap changes by +38 meV when squeezed and by −40 meV when stretched, so its dE/d ln V is −1.95 eV and its dE/dP is 94.3 meV per GPa."]}, "run_times": {"this_property": ["r²SCAN relaxation in a fixed cell, 7 runs (18 atoms, 150 k-points): from 7 s (2 steps) to 16 s (3 steps) on 16 vCPUs, summing to 64 s.", "r²SCAN single point with band energies, 3 runs (18 atoms, 32 k-points): from 9 s (bands at 30 k-points) to 10 s (bands at 31 k-points) on 4 vCPUs (AMD EPYC), summing to 29 s.", "Together these used 19 vCPU-minutes."]}}